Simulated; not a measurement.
{"formula": "Na2TcF7", "space_group": "C2/c", "property": "a calculation that gave no result", "of": {"calculation": "magnetocrystalline anisotropy", "settings": {"functional": "r2SCAN", "self-consistent": false}}, "method": {"name": "magnetocrystalline anisotropy, for the crystal as relaxed in r²SCAN", "program": "dft"}, "notes": ["The remaining notes are on the crystal's structure and ground state.", "r²SCAN can choose the wrong magnetic order, or give one to a crystal that really has none."], "caution": "The crystal's structure or ground state is in some doubt; see the notes after the results.", "structure": {"cell": {"a": 12.428, "b": 6.13, "c": 8.604, "beta": 128.28}, "sites": [["Na", "8f", 0.1924, 0.0785, 0.2877], ["Tc", "4e", 0, 0.6259, 0.25], ["F", "4e", 0, 0.942, 0.25], ["F", "8f", 0.0869, 0.3288, 0.0258], ["F", "8f", 0.1193, 0.373, 0.3753], ["F", "8f", 0.1623, 0.2996, 0.7772]], "relaxed_in": "r²SCAN", "starting_structure": "a calculated one from the Alexandria database"}, "ground_state": {"method": "r²SCAN", "program": "dft", "energy_above_hull_meV_per_atom": 0, "magnetic_order": "antiferromagnetic"}, "notes_on_the_results": {"notes": ["The anisotropy is not settled, since second variation couldn't be solved, and self-consistent runs alone aren't made for an order of so low a symmetry. The finest k-mesh has 36 points, with a smearing of 0.05 eV.", "The remaining notes are on the crystal's structure and ground state.", "Without a U, the gap in r²SCAN of a compound with moments on an open d shell can be several times too narrow."]}, "run_times": {"this_calculation": ["r²SCAN single point with force-theorem magnetic anisotropy, stopped by an error (20 atoms, 36 k-points, spin-polarised): 58 s on 16 vCPUs (Intel Xeon).", "r²SCAN single point (20 atoms, 36 k-points, spin-polarised): 1.7 min on 4 vCPUs (Intel Xeon).", "pymatgen, Ewald sums of magnetic dipoles: 2 s on 4 vCPUs (AMD EPYC).", "Together these used 22 vCPU-minutes."]}}